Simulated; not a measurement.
{"formula": "Sr4Pd4O11", "space_group": "P1", "property": "band gap under pressure", "method": {"name": "r²SCAN, from cells of slightly less and more volume with the shape and atoms relaxed, at 0 K", "program": "dft", "known_error": "In our tests of r²SCAN on nine mostly stiff crystals without moments, the gap's dE/d ln V was on average 1.0 eV from the measured one and its dE/dP 7 meV per GPa, though a soft crystal's error per GPa can be many times that."}, "caution": "The crystal's structure or ground state is in some doubt; see the notes after the results.", "structure": {"cell": {"a": 5.574, "b": 5.65, "c": 7.874, "alpha": 91.13, "beta": 90.2, "gamma": 90.88}, "sites": [["Sr", "1a", 0, 0, 0], ["Sr", "1a", 0.0604, 0.9851, 0.4983], ["Sr", "1a", 0.5153, 0.5332, 0.9912], ["Sr", "1a", 0.5839, 0.5085, 0.5003], ["Pd", "1a", 0.0448, 0.505, 0.2459], ["Pd", "1a", 0.0503, 0.5023, 0.7475], ["Pd", "1a", 0.5387, 0.0159, 0.2476], ["Pd", "1a", 0.5404, 0.0147, 0.749], ["O", "1a", 0.0628, 0.4261, -0.0018], ["O", "1a", 0.104, 0.5523, 0.4946], ["O", "1a", 0.2536, 0.802, 0.7921], ["O", "1a", 0.2587, 0.7962, 0.2018], ["O", "1a", 0.3453, 0.3038, 0.7132], ["O", "1a", 0.5097, 0.9415, 0.4977], ["O", "1a", 0.5531, 0.1004, 0.0017], ["O", "1a", 0.7556, 0.7174, 0.7705], ["O", "1a", 0.7668, 0.7308, 0.2331], ["O", "1a", 0.8305, 0.2275, 0.2944], ["O", "1a", 0.8369, 0.2169, 0.704]], "relaxed_in": "r²SCAN", "starting_structure": "a calculated one from the Open Quantum Materials Database"}, "values": {"gap_slope_with_pressure_meV_per_GPa": null, "gap_slope_with_log_volume_eV": null, "least_direct_gap_slope_with_log_volume_eV": null, "hydrostatic_bulk_modulus_GPa": 130}, "ground_state": {"method": "r²SCAN", "program": "dft", "energy_above_hull_meV_per_atom": 94, "band_gap_eV": 0.06, "magnetic_order": "none"}, "notes_on_the_results": {"notes": ["With 1% less and more volume (steps of 0.01 in ln V), and the shape and atoms relaxed, the pressure changes by +1.33 and −1.27 GPa, which is a bulk modulus of 130 GPa. Each 1% of volume changes a by 0.49%, b by 0.30% and c by 0.21%, and the angles too.", "The r²SCAN gap falls under 0.05 eV, which counts as none, when stretched, so no slope is given. From the squeezed cell to the stretched one, the conduction bands begin 0.086, 0.062 and 0.042 eV above the top of the valence bands.", "The remaining notes are on the crystal's structure and ground state.", "In r²SCAN, a gap as narrow as this crystal's is often half the real one, or less."]}, "run_times": {"this_property": ["r²SCAN relaxation in a fixed cell, 11 runs (19 atoms, 350 k-points): from 51 s (4 steps) to 4.3 min (5 steps) on 16 vCPUs, summing to 27 min.", "r²SCAN single point with band energies, 3 runs (19 atoms, 192 k-points, bands at 455 k-points): 28 to 92 s each on 16 vCPUs, summing to 3.2 min.", "Together these used 8.0 vCPU-hours."]}}